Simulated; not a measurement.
{"material": "amorphous Sn₅₂In₂₆Ga₂₂ oxide", "family": "amorphous oxide semiconductors", "design": {"base": "Sn", "second": "Ga", "second_percent": 22, "third": "In", "third_percent": 26, "fourth": null, "fourth_percent": 0}, "nominal_atomic_percent": {"Ga": 7.97, "In": 9.42, "O": 63.77, "Sn": 18.84}, "method": "One cell of this glass, which learned potentials quenched from the melt and DFT then relaxed. One cell's values scatter about the glass's. Springs kept the hot anions from pairing. So fast a quench leaves more disorder than a real glass has, and the composition may really crystallise or unmix. VASP then calculated the cells in r²SCAN+rVV10 at one k-point, without spin. A cell counts as relaxed if no force is over 0.15 eV/Å. A learned potential proposes how the ions follow a strain or a field, and directions in which it slides are pinned. That can leave one cell's modulus a fifth too high. The moduli are Voigt's averages, an upper bound. Neighbours are counted within 1.32 times the cation's usual distance to its three nearest anions, and their means are over the cations. The mean bond length averages each kind of bond's median. The formation energy is from the elements' crystals and molecules, whose runs had their own cutoff and k-meshes, with no correction. The electrons' responses are plain r²SCAN's. ε∞ is from our DFT code, by perturbation theory on a 3×3×3 mesh, with the cells as VASP had relaxed them. The ions' part of κ is VASP's, with Born charges from a finite field at one k-point. The spectrum is VASP's, of independent electrons on a 3×3×3 mesh, with the empty bands raised by HSE06's shift. Tauc's line is fitted where α is 30,000 to 200,000 per cm, and no gap is given where it ends well below the cells' lowest transitions. The index is at 633 nm, from our DFT code's ε∞, with that spectrum's dispersion.", "check_against_measurements": {"summary": "Against measurements on dense films and bulk glasses of oxides and oxynitrides, this method's mean error, and its root-mean-square error in a change, were: density 1% low and 5% (45 cases); Young's modulus 18% low and 21% (29 cases); index 1% high and 3% (34 cases); dielectric constant κ 3% low and 37% (76 cases); Tauc gap 13% low and 23% (31 cases, and 1 with no value). Over amorphous materials of all sorts, they were 1% high and 2% for 50 bond lengths, and 1% high and 13% for 53 coordination numbers. No formation energy or thermal conductivity was compared. Those cases had ε∞ from VASP's finite field at one k-point, so the index and κ with our DFT code's ε∞ haven't been compared with measurements.", "properties": {"density": {"bar": "met", "least_change_taken_as_resolved": "12%"}, "Young's modulus": {"bar": "missed, with an error in a change of 21% (23% among films), against a bar of 11% and 64% for predicting no change", "least_change_taken_as_resolved": "26%"}, "refractive index": {"bar": "missed, with an error in a change of 4.1% among films, against a bar of 3.5% and 19% for predicting no change", "least_change_taken_as_resolved": "7%"}, "dielectric constant κ": {"bar": "missed, with an error in a change of 37% (45% among films), against a bar of 15% and 90% for predicting no change", "least_change_taken_as_resolved": "57%"}, "mean bond length": {"bar": "missed, with an error in a change of 2.7% among films, against a bar of 2% and 22% for predicting no change", "least_change_taken_as_resolved": "4%"}, "mean coordination number": {"bar": "missed, with an error in a change of 13% (15% among films), against a bar of 10% and 69% for predicting no change", "least_change_taken_as_resolved": "17%"}}}, "atoms_in_the_cell": {"Ga": 8, "In": 10, "O": 65, "Sn": 19}, "density_g_per_cm3": 6.407, "youngs_modulus_gpa": 124.972, "mean_coordination": 5.514, "mean_bond_length_angstrom": 2.057, "formation_energy_ev_per_atom": -1.782, "static_dielectric_constant": 14.272, "refractive_index": 2.137, "tauc_gap_ev": 2.2, "bulk_modulus_gpa": 117.198, "shear_modulus_gpa": 47.256, "electronic_dielectric_constant": 4.294, "hse06_gap_between_levels_at_gamma_ev": 2.024, "failures": [], "structure_from_the_learned_potential": {"cubic_cell_side_angstrom": 10.933, "positions_angstrom": {"Ga": [[0.371, 3.022, 10.782], [7.948, 8.95, 10.316], [0.416, 7.958, 0.417], [7.05, 0.492, 6.079], [4.8, 1.466, 7.54], [2.08, 6.142, 4.77], [1.936, 7.902, 9.037], [8.98, 4.905, 5.275]], "In": [[5.148, 9.1, 8.253], [1.124, 1.582, 3.72], [4.53, 0.927, 3.388], [5.825, 4.165, 4.947], [9.962, 10.666, 1.285], [8.4, 1.657, 10.139], [4.689, 1.71, 10.587], [2.058, 0.31, 0.688], [8.991, 5.707, 10.322], [7.801, 6.836, 7.468]], "O": [[9.718, 9.191, 7.27], [1.496, 3.996, 1.135], [10.361, 3.871, 6.135], [6.211, 2.178, 6.495], [5.282, 4.327, 7.066], [7.534, 4.127, 9.888], [1.967, 7.086, 10.882], [7.69, 2.318, 1.425], [7.428, 7.857, 2.753], [1.976, 6.219, 8.274], [0.589, 9.957, 10.854], [0.454, 3.543, 8.964], [10.218, 1.476, 0.163], [9.709, 5.64, 3.503], [1.721, 4.747, 3.572], [0.747, 10.858, 2.5], [8.766, 1.182, 5.393], [9.862, 4.041, 0.517], [5.175, 7.734, 1.005], [4.458, 5.331, 9.556], [9.691, 5.782, 8.337], [0.234, 0.946, 8.164], [8.891, 10.461, 9.727], [0.956, 9.24, 5.121], [9.101, 8.786, 0.879], [6.508, 0.819, 4.158], [10.324, 2.696, 3.143], [1.588, 9.507, 8.035], [3.036, 1.016, 7.096], [0.586, 6.474, 5.863], [7.873, 3.616, 4.463], [0.78, 1.167, 5.677], [2.933, 7.643, 4.006], [2.857, 10.845, 4.307], [4.746, 3.347, 0.838], [6.158, 4.503, 2.769], [5.783, 10.878, 7.475], [3.785, 8.199, 9.565], [3.716, 10.855, 10.239], [3.965, 5.709, 1.838], [8.827, 6.773, 5.68], [2.694, 1.832, 2.303], [5.722, 6.321, 4.453], [5.84, 7.527, 7.076], [3.524, 6.112, 5.948], [7.679, 4.819, 6.751], [3.973, 2.6, 8.759], [1.922, 1.958, 10.387], [0.514, 8.124, 2.313], [3.019, 9.587, 1.633], [0.04, 7.973, 9.492], [6.237, 9.604, 10.139], [2.148, 3.89, 7.1], [9.44, 8.818, 3.988], [4.257, 3.04, 3.989], [6.427, 1.895, 9.443], [10.258, 6.439, 0.979], [5.365, 9.138, 3.872], [3.74, 9.106, 6.534], [7.865, 7.356, 9.466], [7.309, 5.864, 0.94], [8.489, 0.043, 2.713], [7.466, 9.668, 5.784], [5.271, 0.417, 1.485], [8.666, 2.249, 8.075]], "Sn": [[10.685, 9.928, 8.87], [1.907, 9.226, 3.266], [0.413, 5.084, 7.541], [6.966, 3.441, 8.018], [10.269, 8.17, 5.711], [4.682, 7.815, 5.315], [8.282, 1.944, 3.427], [3.836, 6.564, 10.929], [4.753, 9.646, 0.572], [3.282, 3.849, 2.316], [9.396, 7.458, 2.513], [2.182, 10.37, 6.257], [3.647, 5.155, 7.737], [6.709, 3.957, 0.913], [10.084, 1.905, 6.679], [10.846, 4.552, 2.259], [1.962, 2.225, 8.373], [5.962, 6.488, 2.459], [7.364, 9.612, 3.841]]}}, "structure_relaxed_by_dft": {"cubic_cell_side_angstrom": 10.903, "positions_angstrom": {"Ga": [[0.372, 3.014, 10.738], [7.928, 8.921, 10.292], [0.41, 7.928, 0.423], [7.037, 0.485, 6.067], [4.8, 1.476, 7.522], [2.072, 6.12, 4.758], [1.927, 7.875, 9.018], [8.967, 4.895, 5.242]], "In": [[5.139, 9.082, 8.24], [1.124, 1.591, 3.716], [4.514, 0.92, 3.393], [5.812, 4.135, 4.941], [9.941, 10.632, 1.293], [8.378, 1.647, 10.119], [4.664, 1.713, 10.553], [2.048, 0.314, 0.687], [8.968, 5.699, 10.287], [7.771, 6.815, 7.435]], "O": [[9.683, 9.19, 7.254], [1.494, 3.994, 1.113], [10.346, 3.854, 6.101], [6.203, 2.19, 6.464], [5.287, 4.34, 7.055], [7.478, 4.159, 9.849], [1.953, 7.041, 10.86], [7.659, 2.306, 1.403], [7.411, 7.829, 2.759], [1.968, 6.196, 8.246], [0.596, 9.918, 10.83], [0.45, 3.54, 8.922], [10.206, 1.461, 0.164], [9.684, 5.617, 3.496], [1.705, 4.721, 3.562], [0.741, 10.83, 2.509], [8.754, 1.167, 5.372], [9.808, 4.016, 0.501], [5.175, 7.716, 1.011], [4.446, 5.315, 9.545], [9.663, 5.771, 8.305], [0.235, 0.942, 8.153], [8.87, 10.439, 9.71], [0.96, 9.203, 5.116], [9.088, 8.745, 0.879], [6.489, 0.825, 4.153], [10.287, 2.682, 3.12], [1.585, 9.481, 8.017], [3.04, 1.012, 7.077], [0.569, 6.459, 5.841], [7.853, 3.607, 4.424], [0.78, 1.156, 5.668], [2.934, 7.619, 3.994], [2.855, 10.813, 4.301], [4.719, 3.351, 0.828], [6.115, 4.473, 2.759], [5.785, 10.853, 7.462], [3.777, 8.172, 9.543], [3.709, 10.818, 10.2], [3.938, 5.709, 1.853], [8.792, 6.773, 5.643], [2.683, 1.826, 2.287], [5.719, 6.299, 4.45], [5.814, 7.499, 7.068], [3.517, 6.09, 5.935], [7.681, 4.799, 6.716], [3.964, 2.628, 8.73], [1.932, 1.951, 10.346], [0.515, 8.084, 2.326], [3.01, 9.554, 1.625], [0.019, 7.942, 9.463], [6.226, 9.591, 10.124], [2.146, 3.872, 7.058], [9.426, 8.823, 3.966], [4.226, 3.026, 3.993], [6.408, 1.892, 9.415], [10.234, 6.398, 0.991], [5.342, 9.119, 3.853], [3.737, 9.087, 6.526], [7.827, 7.331, 9.436], [7.318, 5.854, 0.97], [8.434, 0.037, 2.676], [7.442, 9.614, 5.771], [5.262, 0.429, 1.489], [8.65, 2.253, 8.063]], "Sn": [[10.66, 9.905, 8.853], [1.902, 9.199, 3.261], [0.411, 5.076, 7.504], [6.952, 3.445, 7.997], [10.228, 8.168, 5.694], [4.672, 7.791, 5.305], [8.258, 1.935, 3.402], [3.829, 6.551, 0.005], [4.747, 9.627, 0.582], [3.272, 3.841, 2.312], [9.37, 7.431, 2.518], [2.179, 10.343, 6.244], [3.64, 5.13, 7.722], [6.683, 3.954, 0.902], [10.059, 1.899, 6.665], [10.811, 4.539, 2.233], [1.962, 2.225, 8.339], [5.944, 6.466, 2.461], [7.339, 9.584, 3.828]]}}, "run_times": ["r²SCAN response to a field in our DFT code, 4 runs (97 to 102 atoms): 28 to 30 s each on one H100."]}